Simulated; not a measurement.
{"conductor": "Ru (hcp)", "grain_boundary": "asymmetric 19° boundary (5 2 -7 -16)/(1 5 -6 -17)", "series": ["Asymmetric high-angle grain boundaries in Ru (hcp)"], "method_of_the_energies": "Plane-wave PAW DFT in our DFT code, at 0 K, without vibrations or spin–orbit coupling. The periodic cell has 278 atoms, and two boundaries about 15 Å apart, which an inversion makes alike. r²SCAN relaxed its atoms (to 0.015 eV/Å, on a coarser mesh, and without the program's test for saddles) and its third vector. The energies are single points on a mesh of 16 k-points in the whole zone, in a single layer along the normal, with a Gaussian smearing of 0.15 eV extrapolated to none, and with the search for lower electronic states on. Those in PBEsol and RPBE are on r²SCAN's structures, scaled evenly to each method's own bulk volume. The plane waves fade out smoothly around 450 eV in r²SCAN, 450 eV in PBEsol and 450 eV in RPBE. The boundary's energy is the excess over the perfect crystal, strained as each grain is, on the same k-points in the plane, so that much of their error cancels.", "method_of_the_resistance": "Landauer transmission at zero bias between two semi-infinite perfect crystals, from plane-wave PAW DFT in our DFT code, in r²SCAN, PBEsol and LAK (the meta-GGA of Lebeda, Aschebrock and Kümmel), all on one structure. The junction's potential comes from a slab of 418 atoms, with about 15 Å or more of each crystal, k-points that span 38 Å or more, a Gaussian smearing of 0.1 eV and no search for lower electronic states. Each crystal's potential comes from a bulk run of its own. The plane waves fade out smoothly around 450 eV in r²SCAN, 360 eV in PBEsol and 570 eV in LAK. The conductance per area, G, is averaged over the electrons' energies at 300 K, with the atoms at rest, and is summed over 50 inequivalent k-points in r²SCAN, on a fixed mesh of 12×8. With G₁ and G₂ the perfect crystals' ballistic conductances, the specific resistance is 1/G − (1/G₁ + 1/G₂)/2, a formula that takes the arriving electrons' directions to be randomised. 1 fΩ m² is 10⁻¹⁵ Ω m². The junction is one boundary of the periodic cell, cut midway to the next on each side, and not relaxed again. The program's second, refined self-consistent run was left out.", "structure_found_by": "Learned potentials only proposed the structures. 2 independent searches, and one more from their best, made 1,766 trials on the learned NEP89 and PET-MAD-XS, many with annealing, that varied the grains' slide and the boundary's number of atoms. The learned PET-MAD ranked the best. r²SCAN relaxed 5 candidates, and this is the lowest that ended soundly, as the relaxation's mesh ranked them. No larger repeat was tried, and the search kept the boundary to a layer about 10 Å thick.", "tests": "These tests began from our usual meshes, which have a single layer of k-points along the normal. We tested one randomly drawn high-angle boundary in each of nine conductors, in r²SCAN. Grains about 1.7 times as thick changed the energy by at most 3%. Outside MoSi2, they changed the resistance by 4% in Cu and by under 2% in the rest. In six, 18 Å of each crystal in place of 11, and a finer sum over k-points, each changed the resistance by under 1%. MoSi2's changed by 7% with a longer slab and by 2% with a finer sum. Searches twice as long, from other seeds, changed the energy by at most 1.9% for eight boundaries in elemental metals and eight in compounds, but two of their resistances by 5 and 9%. For one boundary each in CoAl, RhAl, IrAl, NiSi and NiSi2, 22 Å of each crystal in place of 15 changed the resistance by at most 0.4%, though a crystal's potential had strayed by up to 0.5 eV. On 15 ordered grain boundaries in 11 conductors, 25 Å of each crystal in the slab changed the resistance by at most 0.5%. As a second code, SIESTA with TBtrans repeated 21 of our smaller general boundaries and faults in PBEsol, on the same structures and by the same formula. Of those, 9 had guests, and all were drawn at random. Our DFT code's whole resistance differed from SIESTA's by a median 0.9%, and by at most 19%.", "lab_check": "This method missed its lab check. As a share of what measured polycrystals show for each boundary crossed, which is itself uncertain by up to twofold, the median resistance of three to five clean general boundaries was about 110% in Al, 30% in Cu and 30% in Ni. Against less certain measurements it was about 110% in Ag, 50% in Au and 90% in Mo. In Zn the search gave too few boundaries to compare. Earlier studies by this method missed too, as real boundaries in bulk metals resisted more than the calculated ones. These energies haven't been compared with measurements.", "geometry": {"chosen": "At random, from the boundaries with unlike planes on the two sides that fit a small periodic cell, are turned by over 15° and lie over 10° from a symmetric one. It stands for a general boundary, but isn't a draw from a real film's.", "lower grain": {"plane": "(5 2 -7 -16)", "along_x": "[-1 -4 5 -3]"}, "upper grain": {"plane": "(1 5 -6 -17)", "along_x": "[-1 -4 5 -3]"}, "disorientation_deg": 19, "that_smallest_equivalent_rotation's_axis_from_the_boundary's_normal_deg": 90, "largest_strain_of_either_grain_in_the_plane_percent": 0.42, "r²SCAN_lattice_constants_A": [2.704, 2.704, 4.262]}, "doubts": ["Some of these results are doubtful; see the notes after them."], "energy_J_m2": {"r²SCAN": 2.19, "PBEsol": 2.32, "RPBE": 1.99}, "resistance": {"r²SCAN": {"specific_resistance_fOhm_m2": 0.516, "conductance_per_fOhm_m2": 0.9228, "perfect_crystal's_ballistic_conductance_per_fOhm_m2": {"lower grain": 1.76, "upper grain": 1.77}, "percent_of_channels_reflected": {"lower grain": 47.4, "upper grain": 47.8}, "percent_that_must_reflect_for_want_of_a_channel_at_the_same_wavevector_of_this_cell": {"lower grain": 3.0, "upper grain": 3.0}, "change_in_the_resistance_on_every_other_k_point_percent": 0.2}, "PBEsol": {"specific_resistance_fOhm_m2": 0.517, "conductance_per_fOhm_m2": 0.9191, "perfect_crystal's_ballistic_conductance_per_fOhm_m2": {"lower grain": 1.75, "upper grain": 1.76}, "percent_of_channels_reflected": {"lower grain": 47.4, "upper grain": 47.7}, "percent_that_must_reflect_for_want_of_a_channel_at_the_same_wavevector_of_this_cell": {"lower grain": 2.0, "upper grain": 3.0}, "change_in_the_resistance_on_every_other_k_point_percent": 0.0}, "LAK": {"specific_resistance_fOhm_m2": 0.519, "conductance_per_fOhm_m2": 0.9215, "perfect_crystal's_ballistic_conductance_per_fOhm_m2": {"lower grain": 1.76, "upper grain": 1.77}, "percent_of_channels_reflected": {"lower grain": 47.7, "upper grain": 48.0}, "percent_that_must_reflect_for_want_of_a_channel_at_the_same_wavevector_of_this_cell": {"lower grain": 3.0, "upper grain": 3.0}, "change_in_the_resistance_on_every_other_k_point_percent": 0.1}}, "its_range_across_methods_as_percent_of_their_mean": 0.7, "resistivity_that_one_such_boundary_across_a_line_every_10_nm_would_add_uOhm_cm": {"r²SCAN": 5.16, "PBEsol": 5.17, "LAK": 5.19}, "resistance_over_that_of_a_wall_that_scatters_every_electron_at_random": {"r²SCAN": 0.91, "PBEsol": 0.91, "LAK": 0.92}, "copper_by_the_same_methods": {"of": "the mean of six asymmetric high-angle grain boundaries", "specific_resistance_fOhm_m2": {"r²SCAN": 0.185, "PBEsol": 0.184, "LAK": 0.19}, "this_one's_over_that": {"r²SCAN": 2.8, "PBEsol": 2.8, "LAK": 2.7}}, "another_form_of_this_boundary": {"about": "In r²SCAN, the highest form on which one of the searches ended, as the relaxation's mesh ranked them.", "energy_J_m2": 2.19, "specific_resistance_fOhm_m2": 0.517}, "the_boundary": {"about": "In r²SCAN, against the perfect crystal with as many atoms. An atom is disturbed if its dozen or so nearest neighbours lie, as a root mean square, over 0.26 Å from their places on either side.", "repeat's_area_A2": 124.8, "excess_volume_A3_per_A2": 0.29, "disturbed_atoms_per_nm2": 30.4, "thickness_of_their_layer_A": 5.9, "change_in_pairs_within_3.24_A_per_nm2": {"Ru–Ru": -15.6}, "shortest_distances_A": {"Ru–Ru": {"here": 2.37, "in_the_bulk": 2.64}}, "roomiest_hole's_distance_to_its_atoms_A": {"here": 2.09, "in_the_bulk": 1.89}}, "structure": {"repeat_in_the_plane_A": [[8.3278, 0.0, 0.0], [0.4322, 14.9867, 0.0]], "lower_crystal": {"fills_the_heights_below_A": 0.0, "vectors_A": [[8.3278, 0.0, 0.0], [0.4322, 14.9867, 0.0], [3.0702, -6.4842, 0.2169]], "atoms_A": [["Ru", 6.022, 4.061, 1.41], ["Ru", 5.368, 1.994, -0.108]]}, "atoms_between_A": [["Ru", 3.389, 12.987, 0.116], ["Ru", 0.542, 10.487, 0.138], ["Ru", 3.614, 4.025, 0.291], ["Ru", 6.463, 6.522, 0.323], ["Ru", 1.204, 0.021, 0.544], ["Ru", 7.109, 12.512, 0.551], ["Ru", 1.863, 6.038, 0.739], ["Ru", 4.708, 8.527, 0.775], ["Ru", 5.354, 14.523, 0.968], ["Ru", 7.782, 2.039, 0.969], ["Ru", 8.438, 8.054, 1.212], ["Ru", 2.951, 10.534, 1.217], ["Ru", 6.027, 4.064, 1.377], ["Ru", 3.166, 1.562, 1.407], ["Ru", 1.189, 12.559, 1.625], ["Ru", 6.676, 10.059, 1.663], ["Ru", 1.418, 3.593, 1.807], ["Ru", 4.261, 6.101, 1.83], ["Ru", 7.764, 14.57, 2.06], ["Ru", 4.924, 12.08, 2.073], ["Ru", 7.996, 5.616, 2.25], ["Ru", 2.512, 8.105, 2.307], ["Ru", 5.593, 1.596, 2.473], ["Ru", 3.163, 14.1, 2.498], ["Ru", 6.245, 7.644, 2.741], ["Ru", 0.75, 10.11, 2.764], ["Ru", 3.825, 3.645, 2.863], ["Ru", 0.97, 1.111, 2.938], ["Ru", 7.346, 12.117, 3.152], ["Ru", 4.472, 9.616, 3.185], ["Ru", 7.574, 3.171, 3.322], ["Ru", 2.064, 5.679, 3.34], ["Ru", 2.72, 11.658, 3.567], ["Ru", 5.561, 14.142, 3.583], ["Ru", 5.807, 5.205, 3.735], ["Ru", 0.306, 7.69, 3.833], ["Ru", 0.971, 13.67, 4.01], ["Ru", 3.389, 1.161, 4.038], ["Ru", 4.054, 7.227, 4.277], ["Ru", 6.895, 9.68, 4.322], ["Ru", 1.672, 3.183, 4.385], ["Ru", 7.089, 0.66, 4.452], ["Ru", 5.122, 11.659, 4.637], ["Ru", 2.271, 9.169, 4.737], ["Ru", 5.364, 2.762, 4.76], ["Ru", 8.192, 5.274, 4.831], ["Ru", 3.35, 13.704, 5.083], ["Ru", 3.615, 4.78, 5.189], ["Ru", 0.502, 11.182, 5.201], ["Ru", 6.46, 7.3, 5.363], ["Ru", 7.09, 13.236, 5.485], ["Ru", 1.166, 0.687, 5.614], ["Ru", 1.845, 6.811, 5.772], ["Ru", 7.814, 2.709, 5.847], ["Ru", 4.685, 9.276, 5.916], ["Ru", 4.892, 0.162, 6.007], ["Ru", 2.96, 11.178, 6.071], ["Ru", 5.982, 4.856, 6.263], ["Ru", 3.1, 2.226, 6.421], ["Ru", 8.457, 8.85, 6.466], ["Ru", 1.137, 13.247, 6.588], ["Ru", 1.419, 4.364, 6.618], ["Ru", 6.684, 10.761, 6.734], ["Ru", 4.271, 6.87, 6.897], ["Ru", 4.879, 12.75, 6.923], ["Ru", 5.63, 2.298, 7.173], ["Ru", 7.3, 0.246, 7.196], ["Ru", 7.981, 6.37, 7.27], ["Ru", 2.535, 8.943, 7.582], ["Ru", 3.192, 14.705, 7.588], ["Ru", 3.788, 4.388, 7.662], ["Ru", 7.553, 3.904, 7.998], ["Ru", 6.201, 8.441, 8.041], ["Ru", 7.147, 12.894, 8.06], ["Ru", 0.986, 1.58, 8.094], ["Ru", 2.748, 12.197, 8.267], ["Ru", 0.505, 10.766, 8.272], ["Ru", 2.08, 6.329, 8.354], ["Ru", 5.806, 5.806, 8.709], ["Ru", 1.1, 14.113, 8.985], ["Ru", 1.622, 3.806, 9.007], ["Ru", 4.881, 0.71, 9.044], ["Ru", 0.296, 8.264, 9.143], ["Ru", 4.477, 10.312, 9.202], ["Ru", 5.323, 3.284, 9.307], ["Ru", 4.898, 13.083, 9.384], ["Ru", 4.011, 7.7, 9.498], ["Ru", 8.207, 5.638, 9.784], ["Ru", 3.609, 5.071, 10.094], ["Ru", 7.265, 0.421, 10.144], ["Ru", 6.944, 10.068, 10.19], ["Ru", 7.752, 2.936, 10.195], ["Ru", 3.159, 2.311, 10.235], ["Ru", 3.179, 14.818, 10.383], ["Ru", 7.346, 12.69, 10.44], ["Ru", 2.28, 9.524, 10.528], ["Ru", 6.434, 7.449, 10.636], ["Ru", 2.656, 12.148, 10.667], ["Ru", 1.824, 6.861, 10.949], ["Ru", 6.033, 4.809, 11.135], ["Ru", 5.521, 2.063, 11.409], ["Ru", 1.366, 4.185, 11.433], ["Ru", 5.6, 14.47, 11.438], ["Ru", 0.974, 1.472, 11.532], ["Ru", 5.104, 11.793, 11.558], ["Ru", 4.655, 9.186, 11.62], ["Ru", 0.949, 13.888, 11.67], ["Ru", 0.53, 11.175, 11.779], ["Ru", 8.389, 8.619, 11.921], ["Ru", 4.236, 6.573, 12.042], ["Ru", 7.981, 5.966, 12.346], ["Ru", 3.796, 3.837, 12.37], ["Ru", 3.34, 1.207, 12.57], ["Ru", 7.499, 3.261, 12.693], ["Ru", 3.35, 13.567, 12.715], ["Ru", 7.096, 0.608, 12.827], ["Ru", 2.902, 10.893, 12.855], ["Ru", 2.47, 8.31, 13.005], ["Ru", 7.065, 12.972, 13.008], ["Ru", 6.628, 10.311, 13.03], ["Ru", 6.197, 7.714, 13.291], ["Ru", 2.056, 5.66, 13.371], ["Ru", 5.749, 5.03, 13.662], ["Ru", 1.596, 2.934, 13.664], ["Ru", 1.16, 0.312, 13.859], ["Ru", 5.305, 2.354, 13.946], ["Ru", 1.156, 12.657, 13.993], ["Ru", 5.334, 14.706, 14.092], ["Ru", 0.696, 10.025, 14.116], ["Ru", 4.87, 12.065, 14.21], ["Ru", 4.461, 9.435, 14.364], ["Ru", 0.284, 7.409, 14.369], ["Ru", 4.001, 6.802, 14.626], ["Ru", 8.181, 4.719, 14.691], ["Ru", 3.552, 4.103, 14.95], ["Ru", 7.723, 2.04, 14.98], ["Ru", 7.739, 14.406, 15.155], ["Ru", 3.134, 1.456, 15.221], ["Ru", 7.288, 11.756, 15.29], ["Ru", 3.125, 13.82, 15.346]], "upper_crystal": {"fills_the_heights_above_A": 15.426, "vectors_A": [[-8.3278, 0.0, 0.0], [-0.4322, -14.9867, 0.0], [-0.4379, -2.6484, 0.2156]], "atoms_A": [["Ru", 7.288, 11.76, 15.3], ["Ru", 6.639, 10.327, 13.179]]}}, "notes_on_the_results": {"doubts": ["In r²SCAN and PBEsol: a crystal's potential in the slab strays from its bulk's by over 0.15 eV somewhere, so the slab may be too short."]}, "run_times": ["r²SCAN relaxation of the bulk, in our DFT code (2 atoms): 11 s on 16 vCPUs (AMD EPYC).", "r²SCAN relaxation of the two strained crystals, in our DFT code (2 atoms): 24 s on one H100.", "search for the boundary's low forms, on the learned potentials NEP89, PET-MAD-XS and PET-MAD, 3 runs: 2,420 to 2,453 s each on 32 vCPUs (AMD EPYC).", "r²SCAN relaxation of a form of the boundary, in our DFT code, 5 runs (278 atoms): 370 to 725 s each on 32 vCPUs (AMD EPYC, AMD EPYC 9755, Intel Xeon).", "r²SCAN single points of the grains' perfect crystals, in our DFT code, 2 runs (2 atoms): 9 to 89 s each on 16 vCPUs (Intel Xeon, Intel Xeon 6975P-C).", "r²SCAN single point of the bicrystal, in our DFT code, 2 runs (278 atoms): 136 to 143 s each on one H100.", "PBEsol relaxation of the bulk, in our DFT code (2 atoms): 8 s on 16 vCPUs (AMD EPYC).", "PBEsol single point of the bicrystal, in our DFT code (278 atoms): 73 s on one H100.", "PBEsol single points of the grains' perfect crystals, in our DFT code (2 atoms): 37 s on 16 vCPUs (Intel Xeon).", "RPBE relaxation of the bulk, in our DFT code (2 atoms): 9 s on 16 vCPUs (AMD EPYC).", "RPBE single point of the bicrystal, in our DFT code (278 atoms): 95 s on one H100.", "RPBE single points of the grains' perfect crystals, in our DFT code (2 atoms): 47 s on 16 vCPUs (AMD EPYC 9755).", "r²SCAN transmission in our DFT code, 2 runs (418 atoms): 486 to 487 s each on one H100.", "PBEsol transmission in our DFT code (418 atoms): 450 s on one H100.", "LAK transmission in our DFT code (418 atoms): 1,056 s on one H100."]}